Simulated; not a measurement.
{"formula": "C8H8Cu3I3N6S", "space_group": "P-1", "property": "relaxed structure and formation energy", "method": {"name": "r²SCAN+rVV10", "program": "dft", "known_error": "On molecular and organic crystals with hydrogen in our tests, none with a Hubbard U, it put 14 formation energies 0.1 eV per atom below their measured enthalpies, and made volumes 5% too small, on average. Its competing phases and elements may have used any of our builds. Put on one zero, their energies agreed within 0.13 meV per atom in nine of ten, but about one magnetic run in fifty ended in another state."}, "notes": ["The values with spin–orbit coupling rest on a further run, with no atom moved. All the others leave it out.", "The hull is built from a list of measured and predicted phases of these elements, in the same method. Most of those were relaxed by a learned potential and then loosely by DFT, which in a few left the potential's cell as it was.", "In our tests the cohesive energies of 22 transition metals missed by 0.4 eV per atom on average, and a compound carries its elements' errors in proportion.", "The formation energy leaves out zero-point energy, which matters with so much hydrogen, and in our tests those of compounds rich in N–H bonds lay 0.06 to 0.19 eV per atom below their measured enthalpies.", "An organic compound can lie far above the hull and still keep, since its bonds change only over high barriers.", "The groups are judged by their atoms' distances, and leave out bonds to metals.", "A label such as Cu1 counts that element's sites, in the structure's order.", "The formation energy is relative to fcc Cu, graphite, N₂ molecules, H₂ molecules, orthorhombic S₈ and solid I₂.", "Our list of phases has no other structure of this formula, so none was compared.", "r²SCAN binds monovalent Cu in halides too weakly against divalent Cu and the metal, by 0.3 to 0.5 eV for each Cu atom in our tests against measurement. So it makes the real CuCl, CuBr and CuI unstable, and halides with less Cu too stable.", "r²SCAN+rVV10 puts Cu's and Ag's filled d levels too high, so such a compound's gap is typically 0.6 to 1.1 eV too narrow, and can close."], "structure": {"cell": {"a": 7.045, "b": 10.716, "c": 12.272, "alpha": 113.8, "beta": 99.42, "gamma": 102.15}, "sites": [["Cu", "2i", 0.0947, 0.307, 0.06], ["Cu", "2i", 0.2617, 0.734, 0.0654], ["Cu", "2i", 0.3207, 0.4835, 0.9298], ["C", "2i", 0.1324, 0.2077, 0.5029], ["C", "2i", 0.1723, 0.6849, 0.4538], ["C", "2i", 0.2863, 0.1008, 0.1078], ["C", "2i", 0.3241, 0.8295, 0.4952], ["C", "2i", 0.3246, 0.3147, 0.2805], ["C", "2i", 0.388, 0.0609, 0.191], ["C", "2i", 0.447, 0.0286, 0.7133], ["C", "2i", 0.4601, 0.1623, 0.3148], ["N", "2i", 0.2098, 0.1332, 0.5273], ["N", "2i", 0.2272, 0.0204, 0.9856], ["N", "2i", 0.251, 0.2294, 0.1573], ["N", "2i", 0.4333, 0.8965, 0.6258], ["N", "2i", 0.4446, 0.94, 0.1751], ["N", "2i", 0.4322, 0.291, 0.3647], ["H", "2i", 0.0967, 0.6372, 0.3551], ["H", "2i", 0.1709, 0.0605, 0.93], ["H", "2i", 0.2455, 0.6124, 0.4723], ["H", "2i", 0.2519, 0.9038, 0.4798], ["H", "2i", 0.256, 0.9258, 0.9475], ["H", "2i", 0.2909, 0.4155, 0.3131], ["H", "2i", 0.3775, 0.0985, 0.6898], ["H", "2i", 0.4331, 0.813, 0.4408], ["S", "2i", 0.0207, 0.312, 0.4628], ["I", "2i", 0.0482, 0.2227, 0.8272], ["I", "2i", 0.1962, 0.6391, 0.8298], ["I", "2i", 0.3829, 0.5788, 0.1678]], "relaxed_in": "r²SCAN+rVV10", "before_relaxation": {"source": "a measured one from the Crystallography Open Database", "space_group": "P-1", "cell": {"a": 7.186, "b": 10.847, "c": 12.141, "alpha": 114.11, "beta": 97.9, "gamma": 101.7}, "sites": [["Cu", "2i", 0.1265, 0.3187, 0.0645], ["Cu", "2i", 0.2707, 0.7419, 0.0703], ["Cu", "2i", 0.2878, 0.4659, 0.9174], ["C", "2i", 0.1363, 0.2058, 0.4948], ["C", "2i", 0.1571, 0.6872, 0.46], ["C", "2i", 0.3028, 0.1045, 0.1104], ["C", "2i", 0.3082, 0.8249, 0.4951], ["C", "2i", 0.3568, 0.3234, 0.2831], ["C", "2i", 0.3997, 0.0674, 0.1953], ["C", "2i", 0.4396, 0.0265, 0.7126], ["C", "2i", 0.4782, 0.1687, 0.3153], ["N", "2i", 0.223, 0.1358, 0.5238], ["N", "2i", 0.2309, 0.0206, 0.9912], ["N", "2i", 0.2762, 0.2365, 0.1599], ["N", "2i", 0.4167, 0.8914, 0.6252], ["N", "2i", 0.4499, 0.943, 0.1782], ["N", "2i", 0.4659, 0.2992, 0.3664], ["H", "2i", 0.09, 0.6479, 0.3729], ["H", "2i", 0.1677, 0.0483, 0.9447], ["H", "2i", 0.2248, 0.6216, 0.4688], ["H", "2i", 0.2429, 0.8887, 0.4803], ["H", "2i", 0.247, 0.9379, 0.9595], ["H", "2i", 0.333, 0.411, 0.3133], ["H", "2i", 0.3834, 0.0895, 0.6968], ["H", "2i", 0.3994, 0.8076, 0.4424], ["S", "2i", 0.0244, 0.3004, 0.4497], ["I", "2i", 0.0405, 0.2123, 0.8238], ["I", "2i", 0.1769, 0.634, 0.8308], ["I", "2i", 0.3931, 0.5822, 0.1642]]}}, "values": {"formation_energy_eV_per_atom": -0.045, "energy_above_hull_meV_per_atom": 205, "cohesive_energy_eV_per_atom": 4.49, "band_gap_eV": 2.2, "gap_is_direct": false, "least_direct_gap_eV": 2.25, "density_g_per_cm3": 3.3, "volume_Å3_per_atom": 13.72, "magnetic_order": "none", "formation_energy_with_spin_orbit_eV_per_atom": -0.042, "band_gap_with_spin_orbit_eV": 2.12, "least_direct_gap_with_spin_orbit_eV": 2.18, "covalent_groups_of_non_metals_per_formula_unit": {"C8H8N6S": 1}, "dimensions_of_bonding": 2, "is_polar": false, "nearest_neighbours_Å": {"N–H": 1.01, "C–H": 1.08, "C–N": 1.16, "C–S": 1.67, "Cu–N": 2.02, "Cu–I": 2.56}, "neighbours": {"Cu1": "1 N at 2.02 Å, 3 I (1 at 2.56, 1 at 2.67 and 1 at 2.81 Å) and 2 Cu at 2.57 and 3.27 Å [CuNI₃, with angles of 95 to 124°]", "Cu2": "1 N at 2.04 Å, 2 Cu at 2.57 and 2.69 Å and 3 I (1 at 2.57, 1 at 2.65 and 1 at 2.76 Å) [CuNI₃ tetrahedron, angles 94 to 120°]", "Cu3": "4 I at 2.60 to 2.68 Å and 3 Cu (1 at 2.68, 1 at 2.69 and 1 at 3.27 Å) [CuI₄ tetrahedron, angles 101 to 119°]", "C1": "1 N at 1.16 Å and 1 S at 1.67 Å (N–C–S 178°)", "C2": "2 H at 1.09 Å (109° apart), 1 C at 1.51 Å and 1 S at 1.83 Å (C–C–S 115°)", "C3 and C8": "2 N at 1.33 to 1.37 Å and 1 C at 1.39 to 1.41 Å", "C4": "2 H at 1.09 Å (109° apart), 1 N at 1.45 Å and 1 C at 1.51 Å (N–C–C 112°)", "C5 and C7": "1 H at 1.08 Å and 2 N at 1.32 to 1.36 Å (N–C–N 113 to 128°)", "C6": "1 N at 1.38 Å and 2 C at 1.39 and 1.41 Å", "N1": "1 C at 1.16 Å", "N2": "2 H at 1.01 Å (120° apart) and 1 C at 1.33 Å", "N3 and N5": "2 C at 1.32 to 1.38 Å (104 to 119° apart) and 1 Cu at 2.02 to 2.04 Å", "N4": "3 C (1 at 1.36, 1 at 1.37 and 1 at 1.45 Å)", "N6": "2 C at 1.32 and 1.34 Å (112° apart)", "H1, H3, H4, H6, H7 and H8": "1 C at 1.08 to 1.09 Å", "H2 and H5": "1 N at 1.01 Å, facing 1 I at 2.72 Å (N–H···I 161 to 168°)", "S": "2 C at 1.67 and 1.83 Å (99° apart)", "I1": "3 Cu (1 at 2.56, 1 at 2.68 and 1 at 2.76 Å)", "I2": "3 Cu (1 at 2.57, 1 at 2.64 and 1 at 2.67 Å)", "I3": "4 Cu (1 at 2.60, 2 at 2.65 and 1 at 2.81 Å)"}, "shortest_distances_of_other_pairs_Å": {"Cu–C": 2.88}, "lowest_mixture_of_other_formulas": [{"formula": "NH4I", "space_group": "P4/nmm", "share_of_atoms": 0.414, "formation_energy_eV_per_atom": -0.499, "structure_is_from": "the Materials Project"}, {"formula": "C", "share_of_atoms": 0.276}, {"formula": "N2", "space_group": "P4_2/mnm", "share_of_atoms": 0.138, "formation_energy_eV_per_atom": -0.047, "structure_is_from": "the Materials Project"}, {"formula": "Cu3S2", "space_group": "P-42_1m", "share_of_atoms": 0.086, "formation_energy_eV_per_atom": -0.267, "structure_is_by_analogy": true}, {"formula": "Cu4I5", "space_group": "I-4", "share_of_atoms": 0.062, "formation_energy_eV_per_atom": -0.215, "structure_is_from": "OQMD"}, {"formula": "Cu", "share_of_atoms": 0.024}], "energy_above_that_mixture_meV_per_atom": 205}, "measured": ["Measured at 100 K: a = 7.186 Å, b = 10.847 Å, c = 12.141 Å, α = 114.11°, β = 97.90° and γ = 101.70° (Inorganic Chemistry, 2011; COD 4324920). The relaxed volume is 2.9% smaller. In the measured cell, the relaxed fractional coordinates put every atom but H within 0.26 Å of its measured place, and every H within 0.32 Å. A measured place of H is often rough, above all where it was found with X-rays, which hardly see H and put it too near the atom that it is bonded to. One Cu atom's 3 nearest Cu in the measured crystal lie at a mean of 3.02 Å, and in the relaxed one the same atoms lie at a mean of 2.88 Å. Either the calculation or the measurement may be at fault, since published coordinates are often much less sure than the cell."], "notes_on_the_results": {"notes": ["DFT reaches this structure both by itself and after a learned potential has taken the relaxation's first steps. No distortion of lower symmetry was looked for, except any that an order of spins or orbitals brings, so the crystal may be unstable against one.", "Through their 1 N and 3 I, Cu1 and Cu2 each share edges with 2 Cu, and corners with 3 Cu (Cu–I–Cu 99 to 109°). Through its 4 I, Cu3 shares edges with 3 Cu, and corners with 4 Cu (Cu–I–Cu 99 to 104°). That count leaves out C and S.", "The strongest bonds, judged by their lengths, form layers, and the shortest contact between those is N–H at 2.35 Å. Between atoms other than H it is C–N at 3.30 Å.", "No moments survive from a start with parallel spins.", "The band gap is indirect, from Γ to a point near k = (0.33, −0.29, 0.33). The least direct gap lies at the zone-boundary point k = (0, 0.5, −0.5). Here k is in the reciprocal axes of the conventional cell."]}, "run_times": {"relaxation_and_ground_state": ["The learned potential PET-MAD, first guess at the structure, which DFT may not use (58 atoms): 35 s on 4 vCPUs (AMD EPYC).", "r²SCAN+rVV10 single point, 3 runs (58 atoms, 12 k-points): from 12 s to 23 s (spin-polarised) on 16 vCPUs (AMD EPYC), summing to 56 s.", "r²SCAN+rVV10 relaxation, 3 runs (58 atoms): from 39 s (60 k-points, 2 steps) to 50 s (12 k-points, 12 steps) on 16 vCPUs, summing to 2.2 min.", "r²SCAN+rVV10 single point with band energies, 3 runs (58 atoms, 12 k-points): from 14 s (bands at 15 k-points) to 47 s (bands at 77 k-points) on 16 vCPUs (AMD EPYC), summing to 87 s.", "r²SCAN+rVV10+SOC single point with band energies (58 atoms, 12 k-points, bands at 14 k-points): 51 s on 16 vCPUs (AMD EPYC).", "Together these used 89 vCPU-minutes."]}}